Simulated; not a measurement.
{"title": "On SnF₄(001), one Sn atom takes 4 CF₃COO in exchange for the surface's halide", "sort": "ligand exchange", "process": "A model of a step in thermal atomic layer etching. Materials and reagents are varied systematically, so this pair needn't be a known or workable etch.", "surface": "SnF₄(001). The reacting atom is one of the top Sn atoms, chosen for its low coordination. It starts with 6 F as neighbours, of which 2 F are terminal.", "notation": "Each energy is that of its equation's right side less the left, so it's negative where energy is released. What isn't in square brackets is a gas.", "series": [{"series": "On fluorides and fluorinated surfaces, a metal atom takes 4 CF₃COO in exchange for the surface's halide", "what_changes": "the surface", "here": "SnF₄(001)"}, {"series": "On SnF₄(001), one Sn atom takes 4 of an anionic ligand in exchange for the surface's halide", "what_changes": "the ligand", "here": "CF₃COO"}, {"series": "On SnF₄(001), one Sn atom takes one CF₃COO after another", "what_changes": "their number", "here": 4}, {"series": "On fluorides and fluorinated surfaces, a metal atom takes as many CF₃COO as its valence", "what_changes": "the surface", "here": "SnF₄(001)"}], "method": {"slab": "The slab was cut from the crystal, at r²SCAN+rVV10's lattice, as a stoichiometric and nonpolar one whose ending the learned potential PET-MAD chose. Both its sides were relaxed in r²SCAN+rVV10 before its lowest atoms were held. For this record DFT relaxed all but the 40 held atoms of the slab's 150 (Sn₃₀F₁₂₀), in a periodic cell of 12.84 by 12.84 Å at 90° (1.65 nm²) that is 30 Å high.", "dft": "Plane-wave PAW DFT in our DFT code, with a cutoff of 570 eV (around which the plane waves fade out), the Γ point alone, Gaussian smearing of 0.02 eV and a dipole correction. Each gas is one molecule in a box, at the same cutoff. Structures were converged on r²SCAN+rVV10's own forces, to 0.03 eV/Å unless a doubt says otherwise, by our optimiser, in which a learned potential only chooses the next point. Each energy is then a single point with a search for lower electronic states, magnetic ones included. The values in HSE06-D3(BJ), rev-vdW-DF2, RPBE and ωB97M-V are such single points on r²SCAN+rVV10's structures, and not those methods' own minima or saddles. RPBE has no dispersion term, so can put a state that dispersion binds, as it does a large adsorbed molecule, far too high.", "search": "Each changed surface was searched with the potential PET-MAD-S 1.6, learned from r²SCAN without spin, with D3(BJ) added, in 480 to 624 relaxations from random starts, short hot dynamics, ligands placed anew and hops of anions. Only forms in which every ligand is whole and bonded to the reacting atom, and no other metal atom has moved by over 1.6 Å, were counted. Those counts include a deeper search, from new starts and with more moves of anions, for the surface with 3 CF₃COO on its Sn atom and 3 F fewer, the surface with 4 CF₃COO on its Sn atom and 4 F fewer and the surface without its Sn atom and 4 F. The vacancy was also searched without the limit on moves, which gained 0.1 eV at most. Molecules' shapes and spins were searched with the learned potential OrbMol-v2. DFT relaxed the lowest one or few of each, and its own lowest is given. A lower form may exist.", "crystal": "The bulk crystal is SnF₄ in the space group I4/mmm, relaxed in r²SCAN+rVV10, with a 6×6×7 mesh of k-points."}, "known_errors": ["This sort missed our check against the temperatures at which chlorosilanes and TiCl₄ begin to etch fluoride powders, which tests only an order. Over 17 cases, the energy of an atom's whole removal from one flat face in r²SCAN+rVV10 put 28 of 38 like pairs (74%) in the measured order, where the mark was 75% and chance gives 50%. Those cases rest on seven slabs, and no other ligand or sort of surface was tested.", "A search with twice the effort and another seed led DFT to a form of one of the changed surfaces over 0.1 eV lower in 11 of 46 repeated cases (by up to 1.33 eV). Those repeats were made without any deeper search. On halides, slabs with 1.5 to 2.1 times the atoms changed 12 cases' energies by 0.076 eV on average (2.1% of their mean size), and by at most 0.22. VASP, on the same structures and where it found the same total moments, changed 26 cases' energies by 0.035 eV on average (1.3% of their mean size), and by at most 0.18. A finer k-mesh changed 24 cases' energies by 0.007 eV on average (0.2% of their mean size), and by at most 0.08.", "With two or more ligands on the atom, one search alone can miss a far lower form. ", "Molecules and crystals passed our check of the changes between like cases, against measured or tabulated enthalpies, which include the vibrations that these energies lack. r²SCAN+rVV10's mean errors, with their shares of the enthalpies' mean size, were 0.17 eV (5%) for 19 sublimations of halides, 0.10 eV (9%) for 13 gaseous dimers and adducts, 0.31 eV (33%) for 9 gas reactions that each exchange two to four F for Cl (half of it from InF₃ alone) and 0.33 eV (35%) for 4 reactions that form gaseous acetylacetonates. In the first two groups its values mostly lie above the enthalpies. On r²SCAN+rVV10's structures the four shares were 4, 8, 50 and 52% in HSE06-D3(BJ); 11, 10, 39 and 46% in rev-vdW-DF2; 43, 42, 41 and 53% in RPBE; 4, 5, 35 and 24% in ωB97M-V.", "Energies are electronic ones, extrapolated to no smearing, with no zero-point, thermal or entropy terms and no spin–orbit coupling. They hold for this slab and coverage, and the slab's size wasn't varied for this case.", "These are differences between minima. No barrier was calculated, nor any decomposition of the ligands, and each gas is the one written molecule, though some would condense or form larger ones."], "values": [{"quantity": "energy to take up the last ligand from its acid", "definition": "[the surface with 3 CF₃COO on its Sn atom and 3 F fewer] + CF₃COOH → [the surface with 4 CF₃COO on its Sn atom and 4 F fewer] + HF", "eV": {"r²SCAN+rVV10": 0.13, "HSE06-D3(BJ)": 0.12, "rev-vdW-DF2": 0.52, "RPBE": 1.26, "ωB97M-V": 0.07}, "agreement": "The 4 methods with dispersion agree on the sign, and span 0.45 eV, at least twice the size of r²SCAN+rVV10's value. RPBE, without dispersion, has the same sign as r²SCAN+rVV10."}, {"quantity": "energy for the atom to leave with its ligands", "definition": "[the surface with 4 CF₃COO on its Sn atom and 4 F fewer] → [the surface without its Sn atom and 4 F] + Sn(CF₃COO)₄", "eV": {"r²SCAN+rVV10": 3.37, "HSE06-D3(BJ)": 2.78, "rev-vdW-DF2": 2.17, "RPBE": -0.6, "ωB97M-V": 3.3}, "agreement": "The 4 methods with dispersion agree on the sign, and span 1.20 eV, or 36% of r²SCAN+rVV10's value. RPBE, without dispersion, has the opposite sign to r²SCAN+rVV10."}, {"quantity": "energy for the atom to leave as its plain halide", "definition": "[the starting surface] → [the surface without its Sn atom and 4 F] + SnF₄", "eV": {"r²SCAN+rVV10": 4.56, "HSE06-D3(BJ)": 4.04, "rev-vdW-DF2": 3.28, "RPBE": 1.47, "ωB97M-V": 4.3}, "agreement": "The 4 methods with dispersion agree on the sign, and span 1.28 eV, or 28% of r²SCAN+rVV10's value. RPBE, without dispersion, has the same sign as r²SCAN+rVV10."}, {"quantity": "energy of the whole removal from this site", "definition": "[the starting surface] + 4 CF₃COOH → [the surface without its Sn atom and 4 F] + Sn(CF₃COO)₄ + 4 HF", "eV": {"r²SCAN+rVV10": 4.22, "HSE06-D3(BJ)": 3.95, "rev-vdW-DF2": 3.1, "RPBE": 2.07, "ωB97M-V": 4.11}, "agreement": "The 4 methods with dispersion agree on the sign, and span 1.12 eV, or 27% of r²SCAN+rVV10's value. RPBE, without dispersion, has the same sign as r²SCAN+rVV10."}, {"quantity": "energy of the whole removal from the bulk crystal", "definition": "[one Sn atom's share of the bulk crystal] + 4 CF₃COOH → Sn(CF₃COO)₄ + 4 HF", "eV": {"r²SCAN+rVV10": 1.79, "HSE06-D3(BJ)": 1.65, "rev-vdW-DF2": 1.29, "RPBE": 0.9, "ωB97M-V": 1.77}, "agreement": "The 4 methods with dispersion agree on the sign, and span 0.50 eV, or 28% of r²SCAN+rVV10's value. RPBE, without dispersion, has the same sign as r²SCAN+rVV10."}], "notes": ["In the search for the surface with 3 CF₃COO on its Sn atom and 3 F fewer, the learned potential met a form 0.37 eV below its own lowest, in which a ligand was no longer bonded to the reacting atom, and which DFT didn't calculate. That form was passed over, so the state may be metastable.", "In the search for the surface with 4 CF₃COO on its Sn atom and 4 F fewer, the learned potential met a form 0.36 eV below its own lowest, in which a ligand was no longer bonded to the reacting atom, and which DFT didn't calculate. That form was passed over, so the state may be metastable.", "With 4 CF₃COO, the Sn atom has moved 3.2 Å from its site, and is already partly removed."], "states": {"about": "All of these are r²SCAN+rVV10's, unless a key names another method. An atom's number is its place in the cell, and a bonded neighbour is any atom within about 1.3 times the sum of the covalent radii. A slab's gap and edges are those of the whole thin slab at its k-points, surface states and underside included, so they aren't the material's own. Where a molecule has no bound empty level, its LUMO is a state of its box. The dipole is the whole cell's, and is positive where its positive end is on top. Numbers differ from state to state. Positions are those of the reacting atom, its ligands and their bonded neighbours, or of the atoms around a vacancy, with the vacuum along +z.", "each": [{"state": "the starting surface", "formula": "Sn₃₀F₁₂₀", "bonded_neighbours_Å": {"Sn13": "F79 1.87, F80 1.89, F78 2.03, F83 2.03, F117 2.03, F92 2.03"}, "bonds_that_tie_it_to_the_surface_Å": {"Sn13": [2.03, 2.03, 2.03, 2.03]}, "bader_charges_e": {"Sn13": 2.87}, "gap_eV": {"r²SCAN+rVV10": 4.47, "HSE06-D3(BJ)": 5.94}, "band_edges_from_the_vacuum_eV": {"r²SCAN+rVV10": {"highest_filled": -11.32, "lowest_empty": -6.85}, "HSE06-D3(BJ)": {"highest_filled": -12.55, "lowest_empty": -6.61}}, "dipole_e_Å": 0.0, "positions_Å": "Sn13 6.42 0.00 15.54; F78 7.06 1.93 15.56; F79 6.42 0.00 17.41; F80 6.42 0.00 13.65; F83 8.35 -0.64 15.56; F92 5.78 -1.93 15.56; F117 4.49 0.64 15.56"}, {"state": "the surface with 3 CF₃COO on its Sn atom and 3 F fewer", "formula": "Sn₃₀C₆O₆F₁₂₆", "other_starts_relaxed_by_dft_lie_higher_by_eV": [0.02, 0.02, 0.02], "bonded_neighbours_Å": {"Sn13": "O162 2.03, O155 2.14, O161 2.24, O154 2.29, F78 2.14, F89 2.16, F76 2.18, F114 2.31, C156 2.53"}, "bonds_that_tie_it_to_the_surface_Å": {"Sn13": [2.14, 2.16, 2.18, 2.31]}, "ligands'_bonds_to_metal_atoms_Å": ["CF₃COO: O148–Sn10 2.01, O154–Sn13 2.29", "CF₃COO: O155–Sn13 2.14, C156–Sn13 2.53, O161–Sn13 2.24", "CF₃COO: O162–Sn13 2.03"], "rise_from_its_starting_place_Å": 1.15, "bader_charges_e": {"Sn13": 2.68, "O148": -1.19, "O154": -1.23, "O155": -1.18, "O161": -1.18, "O162": -1.18, "O168": -1.19, "sum over the ligands": -1.8}, "gap_eV": {"r²SCAN+rVV10": 1.63, "HSE06-D3(BJ)": 2.78}, "dipole_e_Å": 0.14}, {"state": "the surface with 4 CF₃COO on its Sn atom and 4 F fewer", "formula": "Sn₃₀C₈O₈F₁₂₈", "other_starts_relaxed_by_dft_lie_higher_by_eV": [0.11, 0.31, 0.31, 0.31, 0.31], "bonded_neighbours_Å": {"Sn13": "F78 1.91, F77 2.21, O154 2.05, O168 2.10, O153 2.15, O167 2.16, O161 2.24, C162 2.55"}, "bonds_that_tie_it_to_the_surface_Å": {"Sn13": [2.21]}, "ligands'_bonds_to_metal_atoms_Å": ["CF₃COO: O147–Sn10 2.08, O153–Sn13 2.15", "CF₃COO: O154–Sn13 2.05, O160–Sn22 2.05", "CF₃COO: O161–Sn13 2.24, C162–Sn13 2.55, O167–Sn13 2.16", "CF₃COO: O168–Sn13 2.10, O174–Sn4 2.05"], "rise_from_its_starting_place_Å": 2.85, "bader_charges_e": {"Sn13": 2.7, "O147": -1.2, "O153": -1.25, "O154": -1.21, "O160": -1.23, "O161": -1.18, "O167": -1.18, "O168": -1.22, "O174": -1.24, "sum over the ligands": -2.48}, "gap_eV": {"r²SCAN+rVV10": 3.48, "HSE06-D3(BJ)": 4.71}, "band_edges_from_the_vacuum_eV": {"r²SCAN+rVV10": {"highest_filled": -9.43, "lowest_empty": -5.95}, "HSE06-D3(BJ)": {"highest_filled": -10.42, "lowest_empty": -5.71}}, "dipole_e_Å": 0.8, "positions_Å": "Sn4 10.33 -1.34 15.58; Sn10 7.70 3.76 15.36; Sn13 7.86 -0.19 18.39; Sn22 2.57 1.26 15.65; F77 8.69 -0.58 16.38; F78 6.92 0.97 19.60; O147 7.97 3.85 17.42; C148 8.38 2.86 18.10; C149 8.77 3.26 19.55; F150 9.31 2.23 20.20; F151 9.67 4.24 19.49; F152 7.70 3.70 20.22; O153 8.56 1.71 17.67; O154 6.34 0.18 17.05; C155 5.10 0.11 17.02; C156 4.37 -0.53 18.23; F157 5.21 -1.40 18.83; F158 4.05 0.40 19.12; F159 3.29 -1.19 17.85; O160 4.46 0.57 16.04; O161 7.72 -1.55 20.16; C162 7.74 -2.53 19.39; C163 7.73 -3.96 19.96; F164 7.11 -4.80 19.16; F165 9.01 -4.33 20.10; F166 7.14 -3.97 21.15; O167 7.82 -2.33 18.13; O168 9.86 -0.29 19.01; C169 10.90 -0.82 18.57; C170 12.16 -0.74 19.48; F171 11.92 -0.02 20.56; F172 13.15 -0.19 18.79; F173 12.51 -1.98 19.84; O174 11.09 -1.44 17.49"}, {"state": "CF₃COOH", "formula": "C₂HO₂F₃", "bonded_neighbours_Å": {"H1": "O2 0.97"}, "bader_charges_e": {"H1": 0.61, "O8": -1.18}}, {"state": "HF", "formula": "HF", "bonded_neighbours_Å": {"H1": "F2 0.92"}, "bader_charges_e": {"H1": 0.72, "F2": -0.72}}, {"state": "the surface without its Sn atom and 4 F", "formula": "Sn₂₉F₁₁₆", "other_starts_relaxed_by_dft_lie_higher_by_eV": [0.0, 0.07, 0.16], "bonded_neighbours_Å": {"F82": "Sn4 1.90", "F78": "Sn21 1.90", "F77": "Sn10 1.86", "F79": "Sn20 1.90", "Sn21": "F113 1.88, F78 1.90, F114 1.92, F123 2.08, F112 2.10, F143 2.13", "Sn15": "F92 1.86, F93 1.88, F102 2.00, F124 2.01, F91 2.04", "Sn10": "F77 1.86, F70 1.88, F67 2.00, F68 2.01, F69 2.04", "Sn20": "F105 1.89, F79 1.90, F111 2.02, F75 2.03, F99 2.04, F110 2.04"}, "gap_eV": {"r²SCAN+rVV10": 3.42, "HSE06-D3(BJ)": 4.88}, "dipole_e_Å": 0.05, "positions_Å": "Sn10 7.72 16.62 15.20; Sn15 5.11 9.08 15.18; Sn20 5.14 15.41 11.73; Sn21 2.71 14.12 15.61; F77 7.22 15.30 16.40; F78 4.50 13.52 15.63; F79 5.30 15.49 13.62; F82 8.34 12.18 15.63"}, {"state": "Sn(CF₃COO)₄", "formula": "SnC₈O₈F₁₂", "other_starts_relaxed_by_dft_lie_higher_by_eV": [0.0], "bonded_neighbours_Å": {"Sn1": "8 O at 2.17 to 2.24, C10 2.54, C17 2.54, C24 2.54, C3 2.54"}, "bader_charges_e": {"Sn1": 2.53, "O2": -1.18, "O8": -1.19, "O9": -1.19, "O15": -1.18, "O16": -1.19, "O22": -1.18, "O23": -1.18, "O29": -1.19}, "homo_lumo_gap_eV": {"r²SCAN+rVV10": 5.42, "HSE06-D3(BJ)": 6.62}, "positions_Å": "Sn1 10.86 9.48 9.58; O2 8.66 9.09 9.38; C3 8.47 9.93 10.28; C4 7.05 10.26 10.77; F5 6.13 9.60 10.08; F6 6.82 11.57 10.66; F7 6.94 9.91 12.06; O8 9.43 10.55 10.81; O9 10.50 10.82 7.91; C10 11.29 11.68 8.40; C11 11.49 12.99 7.62; F12 10.32 13.59 7.43; F13 12.02 12.71 6.42; F14 12.30 13.82 8.26; O15 11.87 11.48 9.48; O16 12.73 8.79 8.71; C17 12.11 7.99 7.94; C18 12.94 7.13 6.98; F19 13.62 7.93 6.15; F20 13.80 6.39 7.67; F21 12.16 6.33 6.26; O22 10.86 7.92 7.97; O23 12.05 9.43 11.48; C24 11.58 8.30 11.71; C25 11.95 7.52 12.98; F26 10.85 7.35 13.72; F27 12.85 8.18 13.70; F28 12.45 6.33 12.65; O29 10.78 7.75 10.89"}, {"state": "SnF₄", "formula": "SnF₄", "bonded_neighbours_Å": {"Sn1": "F5 1.88, F4 1.88, F2 1.88, F3 1.88"}, "bader_charges_e": {"Sn1": 2.72, "F5": -0.68}}]}, "run_times": ["r²SCAN+rVV10 relaxation in our DFT code, with the learned potential PET-MAD choosing the steps, 20 runs (145 to 174 atoms): 55 to 452 s each on 16 vCPUs (AMD EPYC, AMD EPYC 9755, Intel Xeon).", "r²SCAN+rVV10 single point in our DFT code, with a search for lower electronic states, 20 runs (145 to 174 atoms): 74 to 298 s each on 16 vCPUs (AMD EPYC, AMD EPYC 9755, Intel Xeon, Intel Xeon 6975P-C).", "search for low forms with the learned potential PET-MAD and D3(BJ), 11 runs (145 to 174 atoms): 1,747 to 8,498 s each on 16 vCPUs (AMD EPYC, Intel Xeon).", "search for low forms with the learned potential PET-MAD and D3(BJ) (150 atoms): 3,029 s on 32 vCPUs (AMD EPYC).", "rev-vdW-DF2 single point in our DFT code, with a search for lower electronic states, 5 runs (145 to 174 atoms): 54 to 212 s each on 16 vCPUs (AMD EPYC, AMD EPYC 9755, Intel Xeon).", "RPBE single point in our DFT code, with a search for lower electronic states, 5 runs (145 to 174 atoms): 41 to 105 s each on 16 vCPUs (AMD EPYC).", "HSE06-D3(BJ) single point in our DFT code, with a search for lower electronic states, 2 runs (145 to 150 atoms): 19 to 20 s each on one H200.", "ωB97M-V single point in our DFT code, with a search for lower electronic states, 2 runs (145 to 150 atoms): 34 to 40 s each on one H200.", "HSE06-D3(BJ) single point in our DFT code, with a search for lower electronic states, 2 runs (168 to 174 atoms): 21 to 26 s each on one H100.", "ωB97M-V single point in our DFT code, with a search for lower electronic states, 2 runs (168 to 174 atoms): 55 to 57 s each on one H100.", "search for a molecule's low forms with the learned potential OrbMol-v2, 4 runs (2 to 29 atoms): 13 to 210 s each on 8 vCPUs (AMD EPYC).", "r²SCAN+rVV10 relaxation of a molecule in our DFT code, with the learned potential OrbMol-v2 choosing the steps, 5 runs (2 to 29 atoms): 12 to 206 s each on 16 vCPUs (AMD EPYC, Intel Xeon).", "r²SCAN+rVV10 single point of a molecule in our DFT code, with a search for lower electronic states, 3 runs (2 to 8 atoms): 32 to 38 s each on 8 vCPUs (AMD EPYC).", "rev-vdW-DF2 single point of a molecule in our DFT code, with a search for lower electronic states, 3 runs (2 to 8 atoms): 18 to 27 s each on 8 vCPUs (AMD EPYC).", "RPBE single point of a molecule in our DFT code, with a search for lower electronic states, 3 runs (2 to 8 atoms): 9 to 14 s each on 8 vCPUs (AMD EPYC).", "HSE06-D3(BJ) single point of a molecule in our DFT code, with a search for lower electronic states, 2 runs (5 to 8 atoms): 10 to 15 s each on one H200.", "ωB97M-V single point of a molecule in our DFT code, with a search for lower electronic states, 2 runs (5 to 8 atoms): 13 to 19 s each on one H200.", "HSE06-D3(BJ) single point of a molecule in our DFT code, with a search for lower electronic states (2 atoms): 19 s on 8 vCPUs (AMD EPYC).", "ωB97M-V single point of a molecule in our DFT code, with a search for lower electronic states (2 atoms): 66 s on 8 vCPUs (AMD EPYC).", "r²SCAN+rVV10 single point of a molecule in our DFT code, with a search for lower electronic states, 2 runs (29 atoms): 147 to 184 s each on 16 vCPUs (Intel Xeon).", "rev-vdW-DF2 single point of a molecule in our DFT code, with a search for lower electronic states (29 atoms): 63 s on 16 vCPUs (AMD EPYC).", "RPBE single point of a molecule in our DFT code, with a search for lower electronic states (29 atoms): 64 s on 16 vCPUs (Intel Xeon).", "HSE06-D3(BJ) single point of a molecule in our DFT code, with a search for lower electronic states (29 atoms): 161 s on 16 vCPUs (AMD EPYC).", "ωB97M-V single point of a molecule in our DFT code, with a search for lower electronic states (29 atoms): 288 s on 16 vCPUs (AMD EPYC).", "HSE06-D3(BJ) single point in our DFT code, with a search for lower electronic states (145 atoms): 587 s on 16 vCPUs (Intel Xeon 6975P-C).", "ωB97M-V single point in our DFT code, with a search for lower electronic states (145 atoms): 1,337 s on 16 vCPUs (AMD EPYC).", "r²SCAN+rVV10 single point of the bulk crystal in our DFT code, with a search for lower electronic states (5 atoms): 7 s on 16 vCPUs (AMD EPYC).", "rev-vdW-DF2 single point of the bulk crystal in our DFT code, with a search for lower electronic states (5 atoms): 5 s on 16 vCPUs (AMD EPYC).", "RPBE single point of the bulk crystal in our DFT code, with a search for lower electronic states (5 atoms): 6 s on 16 vCPUs (AMD EPYC).", "HSE06-D3(BJ) single point of the bulk crystal in our DFT code, with a search for lower electronic states (5 atoms): 16 s on one H200.", "ωB97M-V single point of the bulk crystal in our DFT code, with a search for lower electronic states (5 atoms): 18 s on one H100."]}